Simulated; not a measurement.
{"formula": "K2WO4", "space_group": "C2/m", "property": "lattice thermal conductivity", "of": {"temperature_K": 300}, "method": {"name": "the phonons' Boltzmann equation by relaxation times, with three-phonon and isotope scattering, and wave-like tunnelling between branches, on forces from r²SCAN", "program": "The DFT code and phono3py 4.13, with our own scripts for the force constants", "known_error": "In our tests near 300 K, some in PBEsol, crystals that were too anharmonic for this method or had imaginary modes came out at 0.3 to 4 times the measured value."}, "notes": ["An element's sites are numbered in the order in which the structure lists them.", "Wavevectors q are in the reciprocal axes of the conventional cell.", "The values leave out spin–orbit coupling.", "The remaining notes are on the crystal's structure and ground state.", "In a wide-gap oxide of Ti, V, Nb, Ta, Mo or W, the gap in r²SCAN is typically 0 to 15% below the measured edge of absorption, by our tests."], "caution": "Some of these results are doubtful; see the notes after them.", "values": {"conductivity_W_per_m_K": null}, "structure": {"cell": {"a": 12.377, "b": 6.088, "c": 7.536, "beta": 115.78}, "sites": [["K", "4i", 0.0084, 0, 0.2337], ["K", "4i", 0.3448, 0, 0.2528], ["W", "4i", 0.3244, 0, 0.774], ["O", "4i", 0.1674, 0, 0.6158], ["O", "4i", 0.4125, 0, 0.6394], ["O", "8j", 0.1424, 0.2615, 0.0749]], "relaxed_in": "r²SCAN", "starting_structure": "a measured one from the Crystallography Open Database"}, "ground_state": {"method": "r²SCAN", "program": "dft", "energy_above_hull_meV_per_atom": 0, "magnetic_order": "none"}, "notes_on_the_results": {"notes": ["The conductivity isn't settled, since the fitted force constants give imaginary phonons, among them one of 20i cm⁻¹ at q = (1, 0, 1/2) (in the Brillouin zone of C2/m), with 62% of its kinetic energy on O (27% on O3 and 18% on O2) and 32% on K (27% on K2), so the crystal may be unstable at 0 K in this method, though the error from the fit or the k-points can be as large in a soft mode.", "With the imaginary modes simply left out, phono3py gives 0.78 W/(m K) at 300 K, as a mean over directions, with principal values from 0.69 to 0.88. That is by relaxation times and tunnelling, and without four-phonon scattering. It may be far off, and counts as no value. In our test in DFT, five real crystals with modes of up to 110i cm⁻¹ came out at 0.3 to 1.9 times their measured conductivities.", "Its harmonic spectrum, by frozen waves, leaves it unsettled whether any mode is imaginary. The lowest came out at 13i cm⁻¹ at q = (1, 0, 1/2)."]}, "run_times": {"this_property": ["Drawing of randomly displaced supercells: 2 s on 4 vCPUs (AMD EPYC).", "r²SCAN single point, 50 runs: from 7 s to 16 s (both of those: 70 atoms, 4 k-points) on 16 vCPUs (AMD EPYC), summing to 9.2 min.", "r²SCAN single point, 54 runs: from 14 s (42 atoms, 4 k-points) to 30 s (42 atoms, 2×2×2 k-mesh) on 4 vCPUs (AMD EPYC), summing to 19 min.", "r²SCAN DFPT permittivity and Born charges with their ground state (14 atoms, 36 k-points, further k-points of its own for the field's response): 11 s on 16 vCPUs (AMD EPYC).", "phono3py, harmonic phonons, after a fit of force constants to given forces (14 atoms, 630 q-points): 78 s on 16 vCPUs (AMD EPYC).", "phono3py, phonon Boltzmann transport by relaxation times with three-phonon scattering, after a fit of force constants to given forces (14 atoms, 630 q-points): 3.9 min on 16 vCPUs (AMD EPYC).", "Together these used 5.2 vCPU-hours."]}}